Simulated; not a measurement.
{"formula": "Cu2NpRuO8", "space_group": "Cmmm", "property": "Mössbauer parameters", "of": {"nucleus": "237Np"}, "method": {"name": "r²SCAN", "program": "dft", "known_error": "In our tests its isomer shifts missed 6 measured ones by 6 mm/s on average, of a range of 92."}, "notes": ["The parameters are for atoms at rest. They are calculated with harder PAW data than usual. Velocities are for the γ ray of 59.54 keV. They are calculated without the U, on the structure and in the magnetic order that r²SCAN+U gave. The coupling is eQVzz, for the ground level's tabulated quadrupole moment Q of +3886 mb (Stone, IAEA, INDC(NDS)-0833, 2021).", "The isomer shift is against NpAl₂, from the density at the nucleus by a straight line that is fitted to the measured shifts of 6 sites. So few sites, of which only one is in a metal, make the known error itself unsure. The one of Np(VI) was missed by 16 mm/s when it was left out of the fit. We haven't compared this nucleus's calculated couplings with measured ones.", "Spin–orbit coupling is left out, which can move the gradients at and beside Np. In our tests it moved some heavy elements' by next to nothing, and Bi's in Bi₂Se₃ by over half.", "The gradients are those of the magnetic state, whose order, uneven filling of the orbitals or slight distortion can give a site a gradient or an asymmetry that the structure's symmetry forbids.", "The remaining notes are on the crystal's structure and ground state.", "A partly filled 5f shell has several states in r²SCAN, and a calculation can end in one that is up to 0.1 eV per atom above the lowest, with another gap and another ranking of the magnetic orders.", "The ground state's moments on neptunium are the spins alone, without the orbital moments that spin–orbit coupling brings. The real moments on neptunium, and their order, may be quite different, or they may vanish.", "r²SCAN puts the filled 5f levels of neptunium too high and the empty ones too low, so the real gap may be much wider than r²SCAN's, as it was by 1.5 to 2 eV in our tests of three dioxides.", "r²SCAN+U can choose the wrong magnetic order, or give one to a crystal that really has none.", "Where Cu is beyond divalent, the gap and the moments can be false: r²SCAN with a U gave both to LaCuO₃, whose films are paramagnetic metals (Wang et al., arXiv:2504.07369, 2025)."], "caution": "The crystal's structure or ground state is in some doubt; see the notes after the results.", "values": {"sites": {"Np": {"isomer_shift_mm_per_s": -57, "quadrupole_coupling_mm_per_s": null}}}, "structure": {"cell": {"a": 6.487, "b": 6.441, "c": 6.417}, "sites": [["Cu", "4k", 0, 0, 0.2652], ["Np", "2b", 0.5, 0, 0], ["Ru", "2c", 0.5, 0, 0.5], ["O", "4g", 0.2062, 0, 0], ["O", "4h", 0.2259, 0, 0.5], ["O", "8n", 0, 0.295, 0.2665]], "relaxed_in": "r²SCAN+U (U = 3 eV on Cu)", "starting_structure": "a calculated one from the Alexandria database"}, "ground_state": {"method": "r²SCAN+U", "program": "dft", "energy_above_hull_meV_per_atom": 32, "magnetic_order": "ferrimagnetic", "kind_of_order_is_decided_in_this_method": false}, "notes_on_the_results": {"notes": ["At Np the calculation gives a quadrupole coupling eQVzz of −103.41 mm/s, from Vzz = −52.8 along c and η = 0.01, with Vzz in 10²¹ V/m².", "No quadrupole coupling is given as a value, since the f shell may be partly filled, and this calculation can't be relied on for which of its orbitals are filled.", "No hyperfine field is given, since at Np it usually comes mostly from the 5f electrons' orbital moment, which needs spin–orbit coupling.", "The remaining notes are on the crystal's structure and ground state.", "The magnetic order is undecided, since most of the net moment is that of Np spins, alone or in chains or layers, on which the other spins' couplings largely cancel, and no order was obtained that differs only in that these alternate.", "The electrons with a U may settle in several states, and this is the lowest that a search found in this cell."]}, "run_times": {"this_property": ["r²SCAN single point, 2 runs (12 atoms, spin-polarised): 63 s (72 k-points) and 2.7 min (256 k-points) on 4 vCPUs (Intel Xeon).", "r²SCAN single point with electric field gradients (12 atoms, 256 k-points, spin-polarised, 800 eV cutoff): 4.4 min on 4 vCPUs (Intel Xeon).", "Together these used 33 vCPU-minutes."]}}